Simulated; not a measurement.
{"formula": "RbAgF3", "space_group": "I4/mcm", "property": "band gap", "method": {"name": "HSE06, without phonons or spin–orbit coupling", "program": "dft", "known_error": "In our tests HSE06 closed several narrow gaps, of up to 0.3 eV, and an optical one of 0.75 eV. A zero can also be false where the real crystal has a lower symmetry."}, "notes": ["The calculation keeps the crystal's symmetry, so it could miss a gap that needs orbitals or charges to order, or atoms to pair."], "caution": "The crystal's structure or ground state is in some doubt; see the notes after the results.", "structure": {"cell": {"a": 6.179, "c": 8.664}, "sites": [["Rb", "4a", 0, 0, 0.25], ["Ag", "4d", 0, 0.5, 0], ["F", "4b", 0, 0.5, 0.25], ["F", "8h", 0.2415, 0.7415, 0]], "relaxed_in": "r²SCAN", "starting_structure": "a measured one from the Crystallography Open Database"}, "values": {"band_gap_eV": 0.0}, "ground_state": {"method": "r²SCAN", "program": "dft", "energy_above_hull_meV_per_atom": 0, "band_gap_eV": 0.0, "magnetic_order": "none"}, "notes_on_the_results": {"notes": ["The remaining notes are on the crystal's structure and ground state.", "By the formula's charges, there are holes on its Ag or its anions, which r²SCAN may spread too far. So the real crystal may have moments or a gap, as most other salts with such holes do in our calculations."]}, "run_times": {"this_property": ["HSE06 single point with band energies (10 atoms, 5×5×5 k-mesh, bands at 4 k-points): 47 s on 16 vCPUs (AMD EPYC).", "HSE06 single point (10 atoms, 5×5×5 k-mesh): 27 s on 16 vCPUs (AMD EPYC).", "Together these used 20 vCPU-minutes."]}}